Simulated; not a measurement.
{"formula": "AuBe", "space_group": "P2_13", "property": "surface energy and work function", "of": {"face": "(1 0 0)", "termination": "AuBe, with AuBe at 0.90 Å beneath it as cut"}, "method": {"name": "r²SCAN on a slab", "program": "dft", "known_error": "In our r²SCAN tests, work functions were 0.2 eV too low on average and up to 0.7 (37 faces of 16 crystals), and five elements' mean surface energies within 21% of measurement; compounds' are untested."}, "notes": ["The surface stress is rough: in our test on one face of a metal, it went from 0.8 to 1.9 N/m with the mesh and the thickness.", "The cut breaks 27.3 Au–Be (2.50 to 2.51 Å) and 18.2 Au–Au (2.90 Å) bonds per nm², for the two new faces together.", "The slab is bare and stoichiometric. A learned potential (PET-OMat) chose its cut and starting positions, from which r²SCAN relaxed it. A reconstruction may have been missed, and no other thickness was tried.", "The values leave out spin–orbit coupling."], "caution": "The crystal's structure or ground state is in some doubt; see the notes after the results.", "structure": {"cell": {"a": 4.687}, "sites": [["Au", "4a", 0.0956, 0.0956, 0.0956], ["Be", "4a", 0.4039, 0.4039, 0.4039]], "relaxed_in": "r²SCAN", "starting_structure": "a measured one from the Crystallography Open Database", "slab": {"atoms": 24, "thickness_A": 14.1, "surface_cell": {"a": 4.69, "b": 4.69, "gamma": 90.0}}}, "values": {"surface_energy_J_per_m2": 1.15, "work_function_eV": 4.75, "tensile_surface_stress_averaged_over_directions_N_per_m": 1.2, "outer_atoms_move_out_from_slab_middle_A": {"Au": -0.14, "Be": -0.3}}, "ground_state": {"method": "r²SCAN", "program": "dft", "energy_above_hull_meV_per_atom": 0, "magnetic_order": "none"}, "notes_on_the_results": {"notes": ["The remaining notes are on the crystal's structure and ground state.", "Learned potentials relaxed some other structures of this formula and put them higher, and DFT didn't calculate them, so one may still be lower."]}, "run_times": {"this_property": ["The learned potential PET-OMat, first guess at the structure, which DFT may not use (8 atoms): 9 s on 4 vCPUs (AMD EPYC).", "The learned potential PET-OMat, screening and relaxations of candidate slabs, 3 runs (at most 112 atoms): from 52 s (1 face) to 3.5 min (8 faces) on 16 vCPUs, summing to 5.3 min.", "r²SCAN relaxation in a fixed cell, 6 runs (cell with vacuum): from 25 s (32 atoms, 36 k-points, 5 steps) to 2.3 min (64 atoms, 24 k-points, 5 steps) on 16 vCPUs (AMD EPYC), summing to 7.4 min.", "r²SCAN single point, 8 runs: from 23 s (32 atoms, 81 k-points, cell with vacuum) to 2.7 min (64 atoms, 45 k-points, cell with vacuum) on 16 vCPUs (AMD EPYC), summing to 10 min.", "r²SCAN single point, 3 runs (8 atoms): from 40 s (2,016 k-points) to 86 s (1,944 k-points) on 4 vCPUs (AMD EPYC), summing to 3.2 min.", "Together these used 6.4 vCPU-hours.", "These runs were for 6 cuts of its faces together."]}}